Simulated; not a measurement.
{"property": "XPS core-level shifts at a defect", "host": "β-Ga₂O₃", "formula": "Ga2O3", "space_group": "C2/m", "defect": "Pt on a site of Ga", "symbol": "Pt_Ga(-1)", "charge": -1, "series": ["Core-level shifts of Pt in β-Ga₂O₃", "Core-level shifts of the host's atoms around a guest on a site of Ga in β-Ga₂O₃"], "method": "Every value is calculated by DFT, and not measured, in the plane-wave PAW program VASP 6.6.1. The cell has 170 sites, on a lattice from r²SCAN in our DFT code, with one mean-value k-point, a cutoff of 410 eV, a finer grid for the density than usual and the PAW files Ga_d_GW, O and Pt. The start is the lowest state of this charge in an earlier search of many sites, shapes and spins, in r²SCAN and HSE06. Its relaxation is in the meta-GGA r²SCAN, as a closed shell. That state's bonds, charges and core levels are used to choose at most three atoms, within 5.5 Å of the defect. On that structure, r²SCAN, the screened hybrid HSE06 and the GGA PBEsol give each one's binding energy as the difference of two total energies (ΔSCF), without and with a whole core hole. Its electron leaves the cell, the valence electrons relax, and the atoms and the other core electrons are held. The hole has no spin, and there is no spin–orbit coupling. Such an energy holds a constant of the PAW file, so only its shift is given, from a reference in the same supercell. Our own code aligns each cell with the perfect one by its far atoms' core levels, and takes out the potential of a charged defect's images, as Kumagai and Oba's point charges (Phys. Rev. B 89, 195205) in the crystal's calculated static permittivity. Bader charges are from critic2, with the smooth valence density summed in the whole density's basins, so they can differ from all-electron ones. The warm-ups start from neutral atoms' density, which in a charged cell draws a harmless warning from VASP's mixer (BRMIX).", "definitions": "A positive shift is to a higher binding energy. It's that between two peaks of one sample, with one Fermi level, in the limit of few defects. A defect that moves the Fermi level also moves all the peaks together, which isn't counted. A charged defect's own potential is counted, with no screening by free carriers or by a nearby defect of the other sign. The initial-state part is from the Kohn–Sham core level in the ground state, and the screening part is the rest, which is negative where the electrons screen the hole better than at the reference. The final state is the one that an SCF with a closed shell reached, and there are no satellites, widths or intensities. Few atoms lie beside a dilute defect, so a shift doesn't show that its peak could be seen. A small v is a vacancy.", "lab_check": "This method missed its lab check, whose mark was a mean miss of 25%. On 36 shifts of a host's atom with one or two known bonds changed, r²SCAN's mean miss was 0.63 eV, or 56% of the measured shifts' mean size (59% in HSE06 and 52% in PBEsol). Of the 34 that were measured at 0.3 eV or more, it gave 33 the right sign and 1 almost no shift, but it gave the smaller shift of Si–H in silicon the wrong sign. All are lines of O, C, Si, Ge or As, so no metal's line was checked, and none was measured at a lone defect in a bulk crystal. They are of the same bond at a surface, at an interface or in a film, where its strain, screening and charge differ. Our shift was too large in 13 of the 14 where our defect was charged (mostly O–H), and too small in 15 of the 22 where it was neutral. On 6 shifts between two forms of a guest, mostly in heavily doped or implanted samples, r²SCAN's mean miss was 2.55 eV (89%), with every sign right. Most of that miss is from two shifts in SiO₂ between forms of opposite charge, which it made about 2.5 times too large.", "known_error": "In our tests in r²SCAN, a cell about twice as large moved 35 shifts at 16 charged defects by a mean 0.02 eV (1.5% of their mean size) and at most 0.08, and 12 shifts at 6 neutral ones by a mean 0.04 eV (6%) and at most 0.15, at a deep defect in silicon. A cutoff of 600 eV with harder PAW files for the light elements moved 20 shifts by a mean 0.01 eV (0.7%). Like atoms' core levels in the perfect cells differ by up to 0.04 eV, and mostly by under 0.01, so a shift of under 0.1 eV means little. Searching 47 defects again, with three times the random moves, found a state that was over 0.1 eV lower at 5 of their 154 stable charges (3%), all in oxides.", "lines": [{"line": "Pt 4f", "atom": "Pt1", "which": "the defect's own Pt", "neighbours_in_r²SCAN": "5 O at 2.02 to 2.61 Å", "Bader_charge_in_r²SCAN_e": 0.87, "against": "the line of Pt_Ga(+1) in the same crystal", "shift_eV": {"r²SCAN": -4.12, "HSE06": -4.44, "PBEsol": -3.87}, "agreement_between_methods": "The three methods agree on the sign. They span 0.57 eV, or 14% of their mean size.", "parts_in_r²SCAN_eV": {"initial_state": -4.47, "screening": 0.35}, "alignment_and_images_included_in_r²SCAN_eV": -0.58, "reference_sites_in_r²SCAN": [{"neighbours": "6 O at 2.00 to 2.04 Å", "Bader_charge_e": 1.57}]}, {"line": "O 1s", "atom": "O5", "which": "the O whose bonds the defect changes most, or one of several such, which is on or near a site of its own, 2.1 Å from the nearest part of the defect", "neighbours_in_r²SCAN": "3 Ga at 1.88 to 2.08 Å and 1 Pt at 2.07 Å", "Bader_charge_in_r²SCAN_e": -1.2, "against": "the line of O on the same kind of site in the perfect crystal", "shift_eV": {"r²SCAN": -0.04, "HSE06": -0.03, "PBEsol": 0.02}, "shift_from_the_mean_line_of_all_its_sites_eV": {"r²SCAN": 0.06, "HSE06": 0.07, "PBEsol": 0.14}, "agreement_between_methods": "The three methods agree that it's within 0.1 eV of zero. They span 0.06 eV.", "parts_in_r²SCAN_eV": {"initial_state": 0.18, "screening": -0.22}, "alignment_and_images_included_in_r²SCAN_eV": -0.23, "reference_sites_in_r²SCAN": [{"is_this_atom's": true, "share": 0.33, "neighbours": "4 Ga at 1.87 to 2.08 Å", "Bader_charge_e": -1.31, "shift_from_the_mean_eV": 0.1}, {"share": 0.33, "neighbours": "3 Ga at 1.84 to 1.94 Å", "Bader_charge_e": -1.3, "shift_from_the_mean_eV": 0.12}, {"share": 0.33, "neighbours": "3 Ga at 1.84 to 1.94 Å", "Bader_charge_e": -1.3, "shift_from_the_mean_eV": -0.22}]}, {"line": "O 1s", "atom": "O7", "which": "of the O at and around the defect, the one with the largest initial-state shift, which is on or near a site of its own, 2.7 Å from the nearest part of the defect", "neighbours_in_r²SCAN": "2 Ga at 1.79 to 1.86 Å", "Bader_charge_in_r²SCAN_e": -1.28, "against": "the line of O on the same kind of site in the perfect crystal", "shift_eV": {"r²SCAN": -1.73, "HSE06": -1.72, "PBEsol": -1.64}, "shift_from_the_mean_line_of_all_its_sites_eV": {"r²SCAN": -1.96, "HSE06": -1.95, "PBEsol": -1.86}, "agreement_between_methods": "The three methods agree on the sign. They span 0.09 eV, or 5% of their mean size.", "parts_in_r²SCAN_eV": {"initial_state": -1.46, "screening": -0.27}, "alignment_and_images_included_in_r²SCAN_eV": -0.23, "reference_sites_in_r²SCAN": [{"share": 0.33, "neighbours": "4 Ga at 1.87 to 2.08 Å", "Bader_charge_e": -1.31, "shift_from_the_mean_eV": 0.1}, {"share": 0.33, "neighbours": "3 Ga at 1.84 to 1.94 Å", "Bader_charge_e": -1.3, "shift_from_the_mean_eV": 0.12}, {"is_this_atom's": true, "share": 0.33, "neighbours": "3 Ga at 1.84 to 1.94 Å", "Bader_charge_e": -1.3, "shift_from_the_mean_eV": -0.22}]}], "structure_in_r²SCAN": {"shape": "One Pt lies on a 6-fold site of Ga, with 5 O at 2.02 to 2.61 Å. The site of Ga that holds Pt is of kind 2 of 2, which has 6 O at 1.94 to 2.07 Å in the perfect crystal.", "largest_force_eV_per_Å": 0.02, "nearest_and_most_shifted_atoms": {"columns": "atom, x, y and z (Å from the defect's middle), Bader charge (e), and initial-state shift (eV; Ga 2p, O 1s and Pt 4f) from its own site in the perfect crystal, or for one of the defect's own atoms from its reference", "rows": ["Pt1 0.000 0.000 0.000 +0.87 -4.47", "O2 -1.960 -0.010 -0.470 -1.20 -0.13", "O3 0.375 -1.627 -1.163 -1.18 -0.01", "O4 1.926 -0.041 0.677 -1.20 +0.14", "O5 -0.119 1.596 1.316 -1.20 +0.18", "O6 -0.086 -2.017 1.647 -1.29 -1.22", "O7 0.821 2.053 -1.465 -1.28 -1.46", "Ga8 1.764 1.511 2.047 +1.99 -0.17", "Ga9 0.089 3.092 -0.112 +1.99 -0.53", "Ga10 0.023 -3.102 0.043 +2.00 -0.51", "Ga11 1.732 -1.599 2.101 +2.00 -0.39", "Ga12 3.221 -0.026 -0.673 +1.91 -0.23", "Ga13 -0.071 -1.513 -2.941 +1.90 -0.19", "Ga14 -2.884 1.541 -0.704 +1.91 -0.25", "Ga15 -0.026 1.566 -2.962 +1.89 -0.56", "Ga16 -2.886 -1.569 -0.677 +1.91 -0.26", "Ga17 -1.495 -1.593 2.695 +1.91 -0.49", "O18 1.570 -3.138 3.276 -1.30 -0.57", "O19 3.009 3.048 -2.508 -1.29 -0.56"]}, "references": {"Pt_Ga(+1)": "One Pt lies on a 6-fold site of Ga, with 6 O at 2.00 to 2.04 Å. The site of Ga that holds Pt is of kind 2 of 2, which has 6 O at 1.94 to 2.07 Å in the perfect crystal."}, "primitive_cell_Å": ["0.0000 3.0398 0.0000", "-1.3888 0.0000 5.6410", "6.1283 -1.5199 0.0022"], "supercell_matrix": [[-2, -2, -1], [-4, 1, 0], [1, -1, -2]], "nearest_image_Å": 12.6}, "run_times": ["r²SCAN relaxation in VASP, with core levels and a triplet's single point, 2 runs (170 atoms): 2,167 to 2,381 s each on 16 vCPUs (AMD EPYC).", "r²SCAN relaxation of the perfect cell in VASP, with core levels (170 atoms): 1,010 s on 16 vCPUs (AMD EPYC).", "r²SCAN single point in VASP, and its Bader charges in critic2, 3 runs (170 atoms): 614 to 839 s each on 16 vCPUs (AMD EPYC).", "r²SCAN single points without a core hole and with each, in VASP, from a semilocal warm-up, 3 runs (170 atoms): 756 to 3,943 s each on 16 vCPUs (AMD EPYC).", "HSE06 single point without a core hole, in VASP, from a semilocal warm-up, 3 runs (170 atoms): 2,408 to 2,977 s each on 16 vCPUs (AMD EPYC).", "HSE06 single point with a core hole, in VASP, from a semilocal warm-up, 7 runs (170 atoms): 2,647 to 3,978 s each on 16 vCPUs (AMD EPYC, Intel Xeon).", "PBEsol single points without a core hole and with each, in VASP, from a semilocal warm-up, 3 runs (170 atoms): 742 to 1,303 s each on 16 vCPUs (AMD EPYC).", "PBEsol single point without a core hole, in VASP, from a semilocal warm-up (170 atoms): 371 s on 16 vCPUs (AMD EPYC)."]}